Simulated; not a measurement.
{"formula": "Cs2AtBr7", "space_group": "I4/mmm", "property": "refractive index and optical absorption", "method": {"name": "r²SCAN with spin–orbit coupling, by independent particles, with the shift that would give HSE06's gap without the coupling, and without excitons, local fields or phonons", "program": "dft", "known_error": "In our tests it missed 15 measured gaps of compounds of Tl, Pb or Bi by 0.4 eV on average, mostly too low, and eight refractive indices were 4% too high."}, "notes": ["Each transition is smeared by 0.1 eV, which limits how well an onset is placed.", "Local fields, which are strong in a molecule or a molecular ion, would lower the index most along its bonds, and can halve the birefringence.", "The remaining notes are on the crystal's structure and ground state.", "Nearly all the compounds of At from which the hull is built are copies of like elements' compounds, so a missing competing phase is likelier than usual.", "Spin–orbit coupling, left out unless a result names it, is strong in At. In our r²SCAN tests it raised four astatides' formation energies by 0.2 eV per At atom, lowered KAtF₄'s by as much, and narrowed the astatides' gaps by up to 0.9 eV.", "The gap of a halide in r²SCAN+rVV10 is typically 25 to 35% too narrow, by our tests.", "With spin–orbit coupling a gap in r²SCAN+rVV10 is usually too narrow, so it needn't be nearer the real one than the gap without."], "caution": "Some of these results are doubtful; see the notes after them.", "values": {"refractive_index_at_long_wavelengths": 2.38, "electronic_permittivity": 5.67, "refractive_index_at_589_nm": 3.57, "refractive_index_at_589_nm_by_polarisation": {"across c": 3.37, "along c": 3.96}, "birefringence_at_long_wavelengths": 0.233, "birefringence_at_589_nm": 0.594, "abbe_number": null, "onset_of_direct_absorption_at_1_per_μm_eV": 2.06, "onset_above_band_gap_eV": 0.11, "onset_of_direct_absorption_at_10_per_μm_eV": 2.2, "direct_absorption_at_589_nm_per_μm": 4.4, "efficiency_of_an_ideal_solar_cell_0.5_μm_thick_by_direct_absorption_percent": 20.0}, "structure": {"cell": {"a": 8.404, "c": 11.776}, "sites": [["Cs", "4d", 0, 0.5, 0.25], ["At", "2a", 0, 0, 0], ["Br", "2b", 0, 0, 0.5], ["Br", "4e", 0, 0, 0.2823], ["Br", "8h", 0.2311, 0.2311, 0]], "relaxed_in": "r²SCAN+rVV10", "starting_structure": "a guess, made by putting other elements into another crystal's structure, with its cell estimated from like compounds, by learned potentials and a fit to DFT's volumes"}, "ground_state": {"method": "r²SCAN+rVV10", "program": "dft", "energy_above_hull_meV_per_atom": 63, "magnetic_order": "none"}, "notes_on_the_results": {"notes": ["Every transition is moved up by 0.47 eV, which without the coupling would make the least direct gap 2.25 eV, as in HSE06. The coupling narrows r²SCAN's least direct gap by 0.19 eV, to 1.59 eV, which the shift makes 2.06 eV. It narrows r²SCAN's band gap by 0.31 eV, and the same change turns the 2.25 eV in HSE06 into 1.94 eV.", "The absorption at 589 nm is rough: near that height above the edge, a sum on this k-mesh without the coupling is up to 60% off the converged absorption. The absorption that is given below without the coupling is the converged one.", "Some polarisation reaches 1 per μm at 2.06 eV, and at 2.15 eV all of them do, a spread of 0.09 eV. By axis, it is first reached at 2.06 eV across c and 2.15 eV along c.", "Up to 9 eV, the mean ε₂, smoothed by 0.1 eV, has peaks of 14 at 2.4 eV, 6.7 at 3.6 eV and 3.2 at 8.2 eV.", "Light of 589 nm lies above the direct gap, so the index there is the real part of a complex one, which we haven't tested and which can change fast with the wavelength. The mean index doesn't rise from 656 nm to 486, where it is 3.03 and 2.22, so it has no Abbe number.", "Sunlight (AM1.5G) offers 15.9 mA/cm² above the band gap of 1.94 eV, of which a film 500 nm thick on a mirror, with no reflection at its front, absorbs 13.3 by direct transitions. With only the radiative loss of a perfect absorber with that gap, a film's efficiency would be 20.0%.", "Without the coupling, by the same functional and shift, absorption would reach 1 per μm at 2.25 eV, which is at its band gap of 2.25 eV; the spread between polarisations would be 0.24 eV; the index at 589 nm would be 3.76; a film's efficiency would be 17.5%."]}, "run_times": {"this_property": ["r²SCAN single point, 2 runs (10 atoms): 8 s (3×3×3 k-mesh) and 23 s (5×5×5 k-mesh) on 4 vCPUs (Intel Xeon).", "r²SCAN single point with band energies, 4 runs (10 atoms, 3×3×3 k-mesh): from 10 s (bands at 5 k-points) to 36 s (bands at 44 k-points) on 4 vCPUs (Intel Xeon), summing to 1.8 min.", "HSE06 single point with band energies (10 atoms, 3×3×3 k-mesh, bands at 2 k-points): 21 s on 16 vCPUs (Intel Xeon).", "r²SCAN+SOC single point with band energies (10 atoms, 3×3×3 k-mesh, with a search for the band edges over many further k-points): 3.3 min on 16 vCPUs (Intel Xeon).", "r²SCAN+SOC single point with independent-particle optics (10 atoms, 75 k-points, 4,800-point k-mesh for the optics, 140 empty bands): 62 min on 32 vCPUs (Intel Xeon).", "r²SCAN single point with independent-particle optics (10 atoms, 75 k-points, 4,800-point k-mesh for the optics, 70 empty bands): 5.5 min on 16 vCPUs (Intel Xeon).", "r²SCAN single point with independent-particle optics (10 atoms, 75 k-points, 70 empty bands, k·p interpolation between the k-points): 8.9 min on 4 vCPUs (Intel Xeon).", "Together these used 36 vCPU-hours."]}}